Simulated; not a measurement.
{"formula": "Ba3Gd2P4S16", "space_group": "Pbcn", "property": "relaxed structure and ground state", "method": {"name": "PBE", "program": "VASP 6.6.1", "in_general": "The crystal is relaxed with density functional theory in VASP, a plane-wave PAW code, using PBE, a GGA functional, with spin. DFT starts from a learned potential's guess (PET-MAD or PET-OMat) where that lies near the starting structure, and from the starting structure too where the guess goes far. A few collinear magnetic orders are tried wherever a moment survives, and the relaxation keeps the starting symmetry unless such an order lowers it. All this is at 0 K, for perfectly ordered crystals, without zero-point energy, spin–orbit coupling, a Hubbard U or long-range dispersion forces. VASP gives the energies, forces and stresses, and our own optimiser moves the atoms and the cell, with the stress corrected for the finite cutoff."}, "values": {"volume_Å3_per_atom": 26.11, "density_g_per_cm3": 3.47, "formation_energy_eV_per_atom": -1.195, "band_gap_eV": 1.42, "least_direct_gap_eV": 1.42, "magnetic_order": "antiferromagnetic", "net_spin_moment_μB_per_formula_unit": 0.0, "largest_atomic_spin_moment_μB": 6.89}, "structure": {"cell": {"a": 19.435, "b": 10.454, "c": 12.85}, "sites": [["Ba", "4c", 0, 0.1141, 0.25], ["Ba", "8d", 0.2268, 0.2089, 0.6027], ["Gd", "8d", 0.0734, 0.3734, 0.8874], ["P", "8d", 0.1032, 0.4959, 0.1402], ["P", "8d", 0.131, 0.0643, 0.9507], ["S", "8d", 0.0178, 0.3879, 0.1001], ["S", "8d", 0.0321, 0.1203, 0.9142], ["S", "8d", 0.0691, 0.3204, 0.6691], ["S", "8d", 0.1473, 0.0698, 0.1103], ["S", "8d", 0.1495, 0.1125, 0.3922], ["S", "8d", 0.1524, 0.434, 0.2687], ["S", "8d", 0.1679, 0.4933, 0.515], ["S", "8d", 0.1917, 0.2091, 0.8863]], "relaxed_in": "PBE", "starting_structure": "a measured one from the Crystallography Open Database", "before_relaxation": {"space_group": "Pbcn", "cell": {"a": 19.127, "b": 10.28, "c": 12.648}, "sites": [["Ba", "4c", 0, 0.1196, 0.25], ["Ba", "8d", 0.2279, 0.2108, 0.6111], ["Gd", "8d", 0.0737, 0.3714, 0.8871], ["P", "8d", 0.1032, 0.4957, 0.1396], ["P", "8d", 0.131, 0.0597, 0.9517], ["S", "8d", 0.0167, 0.3871, 0.1005], ["S", "8d", 0.032, 0.1165, 0.9139], ["S", "8d", 0.0699, 0.3188, 0.6674], ["S", "8d", 0.1464, 0.0685, 0.1126], ["S", "8d", 0.1505, 0.1185, 0.3946], ["S", "8d", 0.1529, 0.4325, 0.2688], ["S", "8d", 0.1688, 0.4931, 0.5148], ["S", "8d", 0.193, 0.205, 0.8859]]}}, "measured": ["The calculation began from the structure of COD 4000672 (Klawitter et al., Chemistry of Materials, 2005, doi:10.1021/cm051860n)."], "notes_on_the_results": {"notes": ["Relaxed Ba₃Gd₂P₄S₁₆: space group Pbcn, 100 atoms in the primitive cell, 26.11 Å³ per atom, 3.47 g/cm³", "Neighbours: Ba1 has 8 S at 3.29 to 3.47 Å [distorted BaS₈ cube]. Ba2 has 9 S at 3.25 to 3.71 Å. Gd has 8 S at 2.79 to 3.06 Å. P1 and P2 have 4 S at 2.02 to 2.09 Å. S1 and S3 have 1 P at 2.06 to 2.07 Å, 2 Gd at 2.86 to 3.06 Å and 1 Ba at 3.39 to 3.47 Å. S2 and S6 have 1 P at 2.02 to 2.06 Å, 1 Gd at 2.79 to 2.96 Å and 1 Ba at 3.29 to 3.51 Å. S4 has 1 P at 2.08 Å and 3 Ba (1 at 3.30, 1 at 3.37 and 1 at 3.41 Å). S5 has 1 P at 2.03 Å and 2 Ba at 3.25 and 3.43 Å. S7 and S8 have 1 P at 2.05 to 2.09 Å, 1 Gd at 2.83 to 2.87 Å and 2 Ba at 3.25 to 3.71 Å. The shortest Ba–P distance is 3.93 Å.", "Formation energy: −1.195 eV per atom, from bcc Ba (space group Im-3m), hcp Gd (space group P6_3/mmc, antiferromagnetic in PBE, unlike the real metal), black P (space group Cmce; measured enthalpies usually start from red P or else from white P, which lies higher) and orthorhombic S₈ (space group Fddd).", "Magnetism: antiferromagnetic, with no net moment. Spins are parallel out to 4.54 Å, and opposed in all of the Gd–Gd pairs at 4.85 Å and in all at 6.95 Å. The spins form (010) layers 2.6 Å apart, two up and two down. The moments within atomic spheres, whose radii are about 0.4 of each atom's shortest bond and so grow with it, are Gd ±6.89 μB. A doubled cell would be over our limit of 80 atoms, so spins that are one cell apart were parallel in every start.", "This is the lowest state found from five collinear starts. On the structure relaxed from parallel spins, rougher runs with fewer k-points give the states these energies in meV per Gd, by the share of Gd–Gd pairs that are opposed: this order (none at 4.54 Å, all at 4.85 Å and all at 8.63 Å), −0.5; none at 4.54 Å, all at 4.85 Å and none at 8.63 Å, −0.5; all at 4.54 Å, all at 4.85 Å and none at 8.63 Å, −0.3; all at 4.54 Å, all at 4.85 Å and all at 8.63 Å, −0.3; parallel, 0. With the full k-points, and relaxed only where that promised a gain, this state lies 0.5 meV per Gd below parallel spins. Relaxing this order promised next to no gain, so its structure is the one to which the parallel start relaxed.", "Band gap (PBE): 1.42 eV, direct, at Γ. The conduction bands are as low at the zone-boundary point k = (0, 0.5, 0), to within 0.01 eV. Here k is in the reciprocal axes of the conventional cell."]}, "run_times": {"this_calculation": ["The learned potential PET-OMat, first guess at the structure, which DFT may not use (100 atoms): 11 s on 4 vCPUs (AMD EPYC).", "VASP, PBE single point, 8 runs (100 atoms, spin-polarised): from 29 min (4 k-points, light settings) to 3.1 h (12 k-points) on 32 vCPUs (AMD EPYC), summing to 9.9 h.", "The learned potential PET-OMat, finite-difference Hessian to precondition DFT's relaxation (100 atoms): 23 s on 4 vCPUs (AMD EPYC).", "VASP, PBE relaxation (100 atoms, 4 k-points, spin-polarised, 4 steps): 4.9 h on 32 vCPUs (AMD EPYC).", "VASP, PBE single point with band energies (100 atoms, 12 k-points, bands at 29 k-points, spin-polarised): 7.2 h on 32 vCPUs (AMD EPYC).", "Together these used 707 vCPU-hours."]}}